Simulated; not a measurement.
{"formula": "Co2NiAlC", "space_group": "P4/mmm", "property": "relaxed structure and formation energy", "method": {"name": "r²SCAN", "program": "dft", "known_error": "On magnetic metals in our tests, it missed measured formation enthalpies by 0.08 eV per atom and volumes by 2% on average. Its competing phases and elements may have used any of our builds. Put on one zero, their energies agreed within 0.13 meV per atom in nine of ten, but about one magnetic run in fifty ended in another state."}, "notes": ["A learned potential took the relaxation's first steps, and DFT finished it. No distortion of lower symmetry was looked for, except any that an order of spins or orbitals brings, so the crystal may be unstable against one.", "The hull is built from a list of measured and predicted phases of these elements, in the same method. Most of those were relaxed by a learned potential and then loosely by DFT, which in a few left the potential's cell as it was.", "In our tests the cohesive energies of 22 transition metals missed by 0.4 eV per atom on average, and a compound carries its elements' errors in proportion.", "The states at the Fermi level are averaged over about 0.1 eV.", "Our list of phases has no other structure of this formula, so none was compared.", "r²SCAN puts the magnetic metals Cr, Fe and Co too low in energy beside many of their compounds, so one that has been made can seem unstable, most of all where that element is among its competing phases. In our tests, the formation energies of CoSb, Co₂P, Zr₂Co, HfCo₂, FeGe, FeSi and Cr₃Si lay about 0.1 to 0.2 eV per atom above measured ones, but those of Pt's alloys with Cr or Fe (CrPt₃, FePt, FePt₃ and Fe₃Pt) lay about as far below.", "r²SCAN can give a metal moments that are too large, or that the real one lacks, and can choose the wrong order."], "structure": {"cell": {"a": 3.714, "c": 3.738}, "sites": [["Co", "2e", 0, 0.5, 0.5], ["Ni", "1a", 0, 0, 0], ["Al", "1c", 0.5, 0.5, 0], ["C", "1b", 0, 0, 0.5]], "relaxed_in": "r²SCAN", "before_relaxation": {"source": "a calculated one from the Alexandria database", "space_group": "P4/mmm", "cell": {"a": 3.713, "c": 3.793}, "sites": [["Co", "2e", 0, 0.5, 0.5], ["Ni", "1a", 0, 0, 0], ["Al", "1c", 0.5, 0.5, 0], ["C", "1b", 0, 0, 0.5]]}}, "values": {"formation_energy_eV_per_atom": -0.112, "energy_above_hull_meV_per_atom": 158, "cohesive_energy_eV_per_atom": 5.17, "band_gap_eV": 0.0, "states_at_fermi_level_per_eV_per_atom": 0.53, "unenhanced_sommerfeld_coefficient_mJ_per_K2_per_mol_of_atoms": 1.26, "density_g_per_cm3": 6.94, "volume_Å3_per_atom": 10.31, "magnetic_order": "antiferromagnetic", "kind_of_order_is_decided_in_this_method": true, "net_moment_μB_per_formula_unit": 0.0, "dimensions_of_bonding": 3, "is_polar": false, "nearest_neighbours_Å": {"Co–C": 1.86, "Ni–C": 1.87, "Ni–Al": 2.63}, "neighbours": {"Co": "2 C at 1.86 Å (180° apart), 4 Co at 2.63 Å, 4 Ni at 2.63 Å and 4 Al at 2.63 Å", "Ni": "2 C at 1.87 Å (180° apart), 4 Al at 2.63 Å and 8 Co at 2.63 Å", "Al": "4 Ni at 2.63 Å and 8 Co at 2.63 Å [cuboctahedron]", "C": "4 Co at 1.86 Å and 2 Ni at 1.87 Å [CCo₄Ni₂ octahedron]"}, "shortest_distances_of_other_pairs_Å": {"Ni–Ni": 3.71, "Al–Al": 3.71}, "lowest_mixture_of_other_formulas": [{"formula": "NiAl", "space_group": "Pm-3m", "share_of_atoms": 0.4, "formation_energy_eV_per_atom": -0.676, "structure_is_from": "the Materials Project"}, {"formula": "Co", "share_of_atoms": 0.4}, {"formula": "C", "share_of_atoms": 0.2}], "energy_above_that_mixture_meV_per_atom": 158}, "notes_on_the_results": {"notes": ["The formation energy is relative to ferromagnetic fcc Co (lower in r²SCAN than its usual form), ferromagnetic fcc Ni, fcc Al and graphite."]}, "run_times": {"relaxation_and_ground_state": ["The learned potential PET-OMat, first guess at the structure, which DFT may not use (5 atoms): 6 s on 4 vCPUs (AMD EPYC).", "r²SCAN single point, 10 runs: from 7 s (5 atoms, 180 k-points, spin-polarised) to 42 s (5 atoms, 1,694 k-points, spin-polarised) on 4 vCPUs (Intel Xeon), summing to 3.4 min.", "r²SCAN single point, 2 runs (20 atoms, 216 k-points, spin-polarised, light settings): 12 to 13 s each on 16 vCPUs.", "r²SCAN relaxation, 2 runs (5 atoms, 686 k-points): 13 s (5 steps) and 17 s (spin-polarised, 6 steps) on 4 vCPUs (Intel Xeon).", "r²SCAN relaxation, 2 runs (spin-polarised): 14 s (5 atoms, 1,694 k-points, 5 steps) and 27 s (20 atoms, 180 k-points, 7 steps) on 16 vCPUs.", "r²SCAN single point (10 atoms, 432 k-points, spin-polarised, light settings): 37 s on 4 vCPUs (Intel Xeon).", "r²SCAN relaxation (20 atoms, 180 k-points, spin-polarised, 7 steps): 2.6 min on 16 vCPUs (Intel Xeon).", "r²SCAN single point with band energies (5 atoms, 1,694 k-points, bands at 629 k-points, spin-polarised): 19 s on 16 vCPUs (Intel Xeon).", "Together these used 82 vCPU-minutes."]}}